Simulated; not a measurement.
{"formula": "SrRuRh2Ga4", "space_group": "R-3m", "property": "orbital make-up of the electronic states", "method": {"name": "r²SCAN, with Löwdin's projections of the states", "program": "our DFT code", "known_error": "In our tests on 61 crystals, our DFT code and VASP agreed within 0.05 eV on a centre and 1 point on a share nine times in ten, but another choice of orbitals often changes a share by 10 to 60% of itself, and typically moves a centre by 0.1 eV, or by 0.3 for an early metal's d and 0.7 for a metal's p."}, "notes": ["Our DFT code projects the states on free atoms' orbitals, made orthogonal by Löwdin's method, and our own script averages over energy, so counts and shares are approximate.", "A shell's centre is the mean energy of the middle 80% of its filled states, over all its element's atoms, and its marks are the means around their 10% and 90% points. Its count includes its share of the bonds, so a formally empty shell has one too.", "Energies are from the Fermi level, and states are counted down to −12 eV, or −17 for Ga 4s and Ga 4p. A shell may have gaps between its marks, so its centre is a mean and needn't be a level. Weight in a distant band can pull a mark far out, and the centre too.", "Densities of states are of both spins, and are converged to about 5%, except beside narrow peaks and in dips. Those at the Fermi level are averaged over about 0.1 eV, so beside a steep edge they take in its tail.", "The rest of the states lies in shells that aren't named, such as most elements' outer s, or in no orbital, as between the atoms. Most metals' empty p shells aren't projected on, so their neighbours' counts and shares take in part of that weight.", "The empty d shell of Sr is projected on for the shares, and not for the counts.", "The d shell of Sr is wide enough to take in part of the neighbours' states, so its weight at the Fermi level can be too high."], "structure": {"cell": {"a": 4.197, "c": 27.903}, "sites": [["Sr", "3a", 0, 0, 0], ["Ru", "3b", 0, 0, 0.5], ["Rh", "6c", 0, 0, 0.2323], ["Ga", "6c", 0, 0, 0.135], ["Ga", "6c", 0, 0, 0.4099]], "relaxed_in": "r²SCAN", "starting_structure": "a calculated one from the Alexandria database"}, "values": {"filled_shells": {"Ru 4d": {"electrons_per_atom": 7.5, "centre_eV": -2.24, "lower_mark_eV": -5.3, "upper_mark_eV": -0.6}, "Rh 4d": {"electrons_per_atom": 8.4, "centre_eV": -2.41, "lower_mark_eV": -4.6, "upper_mark_eV": -0.9}, "Ga 4s": {"electrons_per_atom": 1.1, "centre_eV": -6.76, "lower_mark_eV": -9.1, "upper_mark_eV": -2.6}, "Ga 4p": {"electrons_per_atom": 2.1, "centre_eV": -3.23, "lower_mark_eV": -7.5, "upper_mark_eV": -0.7}}, "states_at_the_fermi_level_per_eV_per_atom": 0.26, "mean_states_per_eV_per_atom_in_ranges_from_the_fermi_level": {"−1.5 to 0 eV": 0.85, "−0.3 to 0 eV": 0.5, "0 to 0.3 eV": 0.25, "0 to 1.5 eV": 0.35}, "shares_at_the_fermi_level_percent": {"Ga 4p": 30, "Rh 4d": 27, "Ru 4d": 22, "Sr 4d": 10, "Ga 4s": 6, "the rest": 6}, "states_at_the_fermi_level_per_eV_per_atom_of_its_element": {"Sr 4d": 0.21, "Ru 4d": 0.45, "Rh 4d": 0.28, "Ga 4s": 0.029, "Ga 4p": 0.16}}, "ground_state": {"method": "r²SCAN", "program": "our DFT code", "energy_above_hull_meV_per_atom": 51, "magnetic_order": "none"}, "notes_on_the_results": {"notes": ["Within 1.5 eV of the Fermi level the density of states, per eV and atom and averaged over about 0.1 eV, is highest (1.70) at −1.10 eV. It stays above half of that from −1.63 to −0.93 eV, which reaches beyond those 1.5 eV. Within 1.5 eV of the Fermi level it is lowest (0.23) at +0.10 eV."]}, "run_times": {"this_property": ["Our DFT code, r²SCAN single point with density of states, 2 runs (8 atoms, 10×10×10 k-mesh, 18×18×18 k-mesh for the density of states): 36 to 41 s each on 16 vCPUs (AMD EPYC).", "Of these, the runs added for the analysis of the shells (methods run: r²SCAN) used 9.6 vCPU-minutes.", "Of these, the runs added for the analysis of the Fermi level (methods run: r²SCAN) used 11 vCPU-minutes.", "A calculation may also rest on runs that weren't added for it."]}}